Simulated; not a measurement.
{"formula": "NaLaSe4", "space_group": "P4/nbm", "property": "effective masses", "method": {"name": "r²SCAN+rVV10 without spin–orbit coupling or phonons, as the bare bands' conductivity masses, averaged over each edge's carriers at 300 K", "program": "The DFT code and BoltzTraP2 26.3.1", "known_error": "In our tests against HSE06 with spin–orbit coupling, r²SCAN's mean masses were 8% off for the electrons of 12 semiconductors and 13% off for the holes of nine, which were mostly too light."}, "notes": ["A carrier's mass is the harmonic mean over directions.", "The distance to the next band is the least at one k-point, among the states within 0.1 eV of the edge.", "Coordinates of k are in the reciprocal axes of the conventional cell."], "caution": "The crystal's structure or ground state is in some doubt; see the notes after the results.", "structure": {"origin_choice": 2, "cell": {"a": 6.34, "c": 7.645}, "sites": [["Na", "2a", 0.25, 0.25, 0], ["La", "2b", 0.25, 0.25, 0.5], ["Se", "8m", 0.1165, 0.8835, 0.2552]], "relaxed_in": "r²SCAN+rVV10", "starting_structure": "a calculated one, made by putting other elements into a structure from the Materials Project or the Crystallography Open Database and relaxing it with the learned potential PET-OMat"}, "values": {"electron_mass_mₑ": 0.54, "electron_masses_by_direction_mₑ": {"in the ab plane": 0.37, "along c": 14}, "electron_density_of_states_mass_mₑ": 3.5, "effective_density_of_conduction_states_at_300_K_per_cm3": 1.7e+20, "conduction_bottom_at": "near k = (0.27, 0.27, 0)", "distance_to_the_next_conduction_band_eV": 0.15, "hole_mass_mₑ": 0.54, "hole_masses_by_direction_mₑ": {"in the ab plane": 0.37, "along c": 7.4}, "hole_density_of_states_mass_mₑ": 0.95, "effective_density_of_valence_states_at_300_K_per_cm3": 2.3e+19, "valence_top_at": "Γ", "distance_to_the_next_valence_band_eV": 0.35}, "ground_state": {"method": "r²SCAN+rVV10", "program": "dft", "energy_above_hull_meV_per_atom": 14, "magnetic_order": "none"}, "notes_on_the_results": {"notes": ["The remaining notes are on the crystal's structure and ground state.", "At its size, the gap in r²SCAN+rVV10 is typically 20 to 40% too narrow, by our tests, and can be under half the real one."]}, "run_times": {"this_property": ["r²SCAN+rVV10 single point with band energies, 2 runs (12 atoms, 36 k-points): 12 s (bands at 1 k-point) and 26 s (bands at 30 k-points) on 4 vCPUs (Intel Xeon).", "r²SCAN+rVV10 single point with band energies, 5 runs (12 atoms, 36 k-points): from 7 s (bands at 267 k-points) to 57 s (bands at 320 k-points) on 16 vCPUs, summing to 1.8 min.", "BoltzTraP2, band interpolation and Boltzmann transport (12 atoms, 6 bands, 686 irreducible k-points): 13 s on 4 vCPUs (Intel Xeon).", "Together these used 31 vCPU-minutes."]}}